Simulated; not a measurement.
{"material": "amorphous Al₆₉Hf₂₅Si₆ oxide", "family": "amorphous high-κ oxides", "design": {"base": "Al", "second": "Si", "second_percent": 6, "third": "Hf", "third_percent": 25, "fourth": null, "fourth_percent": 0, "nitrogen": 0}, "nominal_atomic_percent": {"Al": 25.99, "Hf": 9.42, "O": 62.34, "Si": 2.26}, "method": "One cell of this glass, which learned potentials quenched from the melt and DFT then relaxed. One cell's values scatter about the glass's. Springs kept the hot anions from pairing. So fast a quench leaves more disorder than a real glass has, and the composition may really crystallise or unmix. VASP then calculated the cells in r²SCAN+rVV10 at one k-point, without spin. A cell counts as relaxed if no force is over 0.15 eV/Å. A learned potential proposes how the ions follow a strain or a field, and directions in which it slides are pinned. That can leave one cell's modulus a fifth too high. The moduli are Voigt's averages, an upper bound. Neighbours are counted within 1.32 times the cation's usual distance to its three nearest anions, and their means are over the cations. The mean bond length averages each kind of bond's median. The formation energy is from the elements' crystals and molecules, whose runs had their own cutoff and k-meshes, with no correction. The electrons' responses are plain r²SCAN's. The spectrum is of independent electrons on a finer mesh, with the empty bands raised by HSE06's shift. Tauc's line is fitted where α is 30,000 to 200,000 per cm, and no gap is given where it ends well below the cells' lowest transitions. The index is at 633 nm, from ε∞ in a finite field, with that spectrum's dispersion.", "check_against_measurements": {"summary": "Against measurements on dense films and bulk glasses of oxides and oxynitrides, this method's mean error, and its root-mean-square error in a change, were: density 1% low and 5% (45 cases); Young's modulus 18% low and 21% (29 cases); index 1% high and 3% (34 cases); dielectric constant κ 3% low and 37% (76 cases); Tauc gap 13% low and 23% (31 cases, and 1 with no value). Over amorphous materials of all sorts, they were 1% high and 2% for 50 bond lengths, and 1% high and 13% for 53 coordination numbers. No formation energy or thermal conductivity was compared.", "properties": {"density": {"bar": "met", "least_change_taken_as_resolved": "12%"}, "Young's modulus": {"bar": "missed, with an error in a change of 21% (23% among films), against a bar of 11% and 64% for predicting no change", "least_change_taken_as_resolved": "26%"}, "refractive index": {"bar": "missed, with an error in a change of 4.1% among films, against a bar of 3.5% and 19% for predicting no change", "least_change_taken_as_resolved": "7%"}, "dielectric constant κ": {"bar": "missed, with an error in a change of 37% (45% among films), against a bar of 15% and 90% for predicting no change", "least_change_taken_as_resolved": "57%"}, "Tauc gap": {"bar": "missed, with an error in a change of 23%, against a bar of 9% and 39% for predicting no change", "least_change_taken_as_resolved": "26%"}, "mean bond length": {"bar": "missed, with an error in a change of 2.7% among films, against a bar of 2% and 22% for predicting no change", "least_change_taken_as_resolved": "4%"}, "mean coordination number": {"bar": "missed, with an error in a change of 13% (15% among films), against a bar of 10% and 69% for predicting no change", "least_change_taken_as_resolved": "17%"}}}, "atoms_in_the_cell": {"Al": 26, "Hf": 10, "O": 63, "Si": 2}, "density_g_per_cm3": 4.962, "youngs_modulus_gpa": 146.71, "mean_coordination": 4.974, "mean_bond_length_angstrom": 1.9, "formation_energy_ev_per_atom": -3.316, "static_dielectric_constant": 10.0, "refractive_index": 1.769, "tauc_gap_ev": 5.851, "bulk_modulus_gpa": 121.651, "shear_modulus_gpa": 56.47, "electronic_dielectric_constant": 3.069, "hse06_gap_between_levels_at_gamma_ev": 5.274, "failures": [], "structure_from_the_learned_potential": {"cubic_cell_side_angstrom": 10.602, "positions_angstrom": {"Al": [[9.966, 0.614, 4.484], [4.368, 10.558, 7.067], [4.655, 5.942, 8.41], [3.413, 7.243, 0.543], [6.5, 7.882, 6.495], [8.045, 1.897, 1.863], [1.057, 4.257, 5.463], [6.211, 2.731, 7.894], [9.225, 3.974, 7.229], [2.144, 9.638, 5.21], [2.053, 2.245, 0.752], [5.364, 8.64, 9.272], [10.125, 8.852, 2.224], [1.863, 6.977, 3.377], [4.121, 3.503, 9.992], [5.223, 9.552, 4.295], [0.757, 5.26, 1.152], [5.701, 5.629, 0.869], [8.639, 5.175, 1.835], [1.123, 3.811, 8.698], [4.382, 0.809, 9.769], [7.585, 9.753, 3.476], [4.039, 4.584, 6.162], [10.389, 3.212, 2.722], [6.685, 5.31, 6.415], [8.162, 7.239, 0.123]], "Hf": [[2.63, 1.913, 4.32], [1.576, 6.824, 6.817], [9.558, 1.186, 9.096], [1.623, 10.151, 9.884], [2.707, 10.052, 2.09], [7.419, 0.243, 6.838], [9.482, 6.288, 4.538], [9.63, 8.605, 7.769], [5.454, 6.62, 3.65], [7.471, 10.039, 0.241]], "O": [[1.292, 5.966, 4.872], [4.331, 2.621, 3.623], [6.774, 8.144, 10.152], [3.682, 10.589, 5.429], [2.055, 6.448, 1.503], [5.564, 1.284, 6.993], [0.733, 1.312, 10.253], [2.044, 1.339, 2.458], [2.953, 8.912, 0.405], [5.411, 5.117, 5.195], [6.678, 10.46, 4.876], [6.133, 6.546, 7.654], [7.398, 5.732, 0.613], [2.17, 8.665, 6.598], [0.69, 9.636, 1.142], [3.558, 6.609, 3.738], [7.455, 3.867, 6.989], [5.209, 8.053, 5.293], [7.756, 1.804, 8.223], [9.792, 4.495, 5.602], [0.92, 5.119, 9.895], [5.545, 9.262, 7.578], [0.945, 3.063, 4.144], [2.504, 3.087, 9.521], [9.038, 7.408, 9.217], [4.108, 7.382, 9.403], [3.345, 0.086, 8.503], [7.961, 6.041, 3.206], [5.245, 2.293, 9.439], [10.349, 2.784, 8.082], [10.239, 7.495, 6.182], [9.449, 1.726, 3.195], [4.382, 10.268, 2.954], [1.109, 0.429, 4.912], [5.536, 10.209, 10.164], [1.005, 3.504, 1.391], [2.128, 8.821, 3.638], [6.415, 8.481, 3.233], [4.889, 7.038, 1.455], [1.209, 4.73, 7.211], [10.303, 5.05, 2.785], [8.705, 8.61, 1.145], [8.846, 3.469, 1.637], [8.571, 1.192, 0.219], [0.219, 10.134, 8.441], [2.794, 3.473, 5.672], [3.454, 6.009, 7.087], [7.388, 0.187, 2.102], [7.646, 6.565, 5.655], [3.838, 3.12, 1.105], [8.347, 10.071, 8.844], [6.349, 2.444, 1.777], [3.067, 0.768, 0.32], [9.404, 5.149, 8.48], [9.116, 0.756, 6.013], [0.698, 7.269, 8.628], [4.811, 5.088, 10.035], [0.042, 7.463, 3.163], [9.817, 6.164, 0.515], [9.355, 9.71, 3.649], [7.953, 8.878, 6.673], [5.439, 4.752, 2.379], [4.985, 4.116, 7.628]], "Si": [[5.033, 3.155, 2.287], [10.246, 6.156, 9.4]]}}, "structure_relaxed_by_dft": {"cubic_cell_side_angstrom": 10.592, "positions_angstrom": {"Al": [[9.956, 0.612, 4.498], [4.358, 10.549, 7.061], [4.654, 5.934, 8.398], [3.411, 7.241, 0.538], [6.494, 7.878, 6.481], [8.039, 1.887, 1.858], [1.051, 4.25, 5.452], [6.203, 2.728, 7.895], [9.209, 3.963, 7.222], [2.145, 9.623, 5.204], [2.052, 2.248, 0.754], [5.366, 8.633, 9.258], [10.113, 8.849, 2.225], [1.863, 6.974, 3.373], [4.117, 3.509, 9.975], [5.208, 9.548, 4.297], [0.755, 5.26, 1.149], [5.699, 5.629, 0.869], [8.626, 5.165, 1.827], [1.123, 3.805, 8.683], [4.382, 0.806, 9.774], [7.574, 9.742, 3.481], [4.037, 4.573, 6.155], [10.376, 3.204, 2.718], [6.69, 5.306, 6.401], [8.159, 7.228, 0.118]], "Hf": [[2.627, 1.91, 4.321], [1.573, 6.81, 6.8], [9.559, 1.181, 9.087], [1.63, 10.145, 9.867], [2.698, 10.049, 2.078], [7.402, 0.243, 6.846], [9.472, 6.281, 4.523], [9.625, 8.609, 7.748], [5.461, 6.612, 3.65], [7.467, 10.024, 0.243]], "O": [[1.287, 5.959, 4.858], [4.331, 2.613, 3.625], [6.771, 8.129, 10.138], [3.679, 10.581, 5.42], [2.05, 6.455, 1.498], [5.551, 1.288, 6.99], [0.737, 1.315, 10.25], [2.038, 1.348, 2.456], [2.949, 8.907, 0.392], [5.413, 5.104, 5.192], [6.669, 10.448, 4.881], [6.129, 6.538, 7.638], [7.394, 5.716, 0.599], [2.158, 8.662, 6.602], [0.695, 9.631, 1.159], [3.553, 6.594, 3.734], [7.44, 3.855, 6.98], [5.19, 8.05, 5.293], [7.743, 1.802, 8.231], [9.779, 4.488, 5.595], [0.914, 5.112, 9.88], [5.554, 9.266, 7.568], [0.939, 3.061, 4.135], [2.503, 3.085, 9.506], [9.034, 7.413, 9.201], [4.109, 7.378, 9.386], [3.345, 0.08, 8.503], [7.932, 6.032, 3.191], [5.241, 2.29, 9.44], [10.338, 2.787, 8.076], [10.22, 7.473, 6.169], [9.429, 1.727, 3.21], [4.377, 10.249, 2.947], [1.108, 0.423, 4.906], [5.536, 10.195, 10.152], [1.005, 3.507, 1.39], [2.126, 8.812, 3.633], [6.411, 8.467, 3.237], [4.887, 7.038, 1.453], [1.2, 4.732, 7.2], [10.284, 5.047, 2.782], [8.699, 8.597, 1.145], [8.84, 3.459, 1.627], [8.58, 1.178, 0.229], [0.228, 10.129, 8.436], [2.784, 3.469, 5.669], [3.452, 6.004, 7.072], [7.383, 0.18, 2.102], [7.631, 6.569, 5.631], [3.832, 3.122, 1.101], [8.342, 10.062, 8.828], [6.345, 2.435, 1.775], [3.065, 0.77, 0.329], [9.377, 5.148, 8.463], [9.129, 0.734, 6.044], [0.708, 7.263, 8.617], [4.812, 5.092, 10.026], [0.04, 7.458, 3.161], [9.805, 6.161, 0.509], [9.344, 9.701, 3.655], [7.942, 8.866, 6.671], [5.435, 4.748, 2.377], [4.973, 4.113, 7.634]], "Si": [[5.027, 3.149, 2.286], [10.233, 6.154, 9.382]]}}, "run_times": ["melt and quench on the learned potential PET-MAD-S 1.6 (with VASP's single points, to correct its pressure), 6 runs (98 to 101 atoms): 7,484 to 10,276 s each on 4 vCPUs (AMD EPYC).", "r²SCAN+rVV10 relaxation in VASP, 6 runs (98 to 101 atoms): 191 to 364 s each on 16 vCPUs (AMD EPYC, Intel Xeon).", "r²SCAN response to a field in VASP, 4 runs (98 to 101 atoms): 1,026 to 1,222 s each on 16 vCPUs (AMD EPYC).", "r²SCAN+rVV10 force constants in VASP, 4 runs (98 to 101 atoms): 420 to 683 s each on 16 vCPUs (AMD EPYC, Intel Xeon).", "r²SCAN+rVV10 elastic constants in VASP, 6 runs (98 to 101 atoms): 625 to 1,049 s each on 16 vCPUs (AMD EPYC, Intel Xeon).", "HSE06 levels in VASP, 4 runs (98 to 101 atoms): 89 to 199 s each on 16 vCPUs (AMD EPYC, Intel Xeon).", "r²SCAN optical spectrum in VASP, 4 runs (98 to 101 atoms): 449 to 706 s each on 16 vCPUs (AMD EPYC, Intel Xeon)."]}